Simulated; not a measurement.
{"formula": "Ba2SmInTe5", "space_group": "Cmc2_1", "property": "an insulator's quasiparticle gap, as photoemission measures it", "method": {"name": "G₀W₀, starting from the crystal as relaxed in r²SCAN+rVV10", "program": "dft", "settings": {"start": "r²SCAN"}, "as_run": ["G₀W₀ from r²SCAN, by the DFT code, on the structure that r²SCAN+rVV10 relaxed in the DFT code, with the screening's full dependence on frequency and without spin–orbit coupling or phonons."], "by_quantity": ["band gap, least direct gap: G₀W₀ from r²SCAN"], "in_general": "One step of many-body perturbation theory corrects a starting functional's band edges for screened exchange and correlation. Excitons, phonons and spin–orbit coupling, which usually lower absorption edges, are left out. Started from r²SCAN it averaged 0.1 eV above 24 simple solids' measured gaps, and started from HSE06 0.3, scattering by 0.2. From r²SCAN, shallow filled d levels left gaps too narrow, by 1.4 eV in CuCl and 0.5 in ZnO, probably partly because our basis is incomplete. The DFT code calculates the quasiparticle levels. Our own scripts extrapolate them in plane waves and k-points, interpolate the corrections onto the crystal's denser bands, and for heavy atoms may estimate spin–orbit coupling from its effect in r²SCAN.", "caveats": ["Our PAW files hold the 4f electrons of Sm in the core, as those of a trivalent ion, so its 4f moments and levels are left out unless a method treats that shell by name."]}, "notes": ["G₀W₀ from r²SCAN, by the DFT code, on the structure that r²SCAN+rVV10 relaxed in the DFT code, with the screening's full dependence on frequency and without spin–orbit coupling or phonons."], "values": {"band_gap_by_G₀W₀_from_r²SCAN_in_eV": 1.73, "least_direct_gap_by_G₀W₀_from_r²SCAN_in_eV": 1.73, "excess_of_the_least_direct_gap_over_the_band_gap_by_G₀W₀_from_r²SCAN_in_eV": 0}, "structure": {"cell": {"a": 4.571, "b": 20.313, "c": 14.19}, "sites": [["Ba", "4a", 0, 0.1186, 0], ["Ba", "4a", 0, 0.1292, 0.3657], ["Sm", "4a", 0, 0.2091, 0.6646], ["In", "4a", 0, 0.4437, 0.2482], ["Te", "4a", 0, 0.0474, 0.6315], ["Te", "4a", 0, 0.2923, 0.018], ["Te", "4a", 0, 0.3107, 0.3204], ["Te", "4a", 0, 0.358, 0.6808], ["Te", "4a", 0, 0.4959, 0.9205]], "relaxed_in": "r²SCAN+rVV10", "starting_structure": "a measured one from the Crystallography Open Database"}, "notes_on_the_results": {"notes": ["Band gap by G₀W₀: 1.73 eV, direct, at Γ.", "In r²SCAN without rVV10, G₀W₀'s two edge states lie 1.02 eV apart. With bare exact exchange in place of r²SCAN's exchange and correlation they would lie 6.2 eV apart, so screening takes back 4.5 eV. The quasiparticles' weights Z are 0.77 at the top and 0.78 at the bottom.", "Convergence: 10 k-points, with the screening and the empty bands cut off at 100 eV, give an unconverged 1.62 eV. Extrapolating the mesh, from 5 and 10 points, changes that by +0.06 eV. Extrapolating the basis, by runs with harder PAW files and cutoffs of up to 260 eV on a coarser mesh, and by a remainder that is fitted to higher cutoffs in small cells, changes it by +0.05 eV. The numerical error is about ±0.07 eV, mostly from the k-mesh.", "The 4f electrons of Sm are held in the core, so this is the gap between the other bands, and any 4f level inside it is missed. There is no harder PAW file with that core, so every run has the usual one for Sm. Spin–orbit coupling on In and Te can narrow the gap by tenths of an eV or more where their p or d states form a band edge, above all a degenerate one, and any change that the coupling has been found to make in this crystal's gap by another method is a guide to how much."], "on_the_method": {"caveats": ["The numerical error is about ±0.07 eV, mostly from the k-mesh."], "uncertainty_of_the_calculation": {"band gap": "0.07 eV"}}}, "run_times": {"this_calculation": ["G₀W₀@r²SCAN quasiparticle energies with their ground state, 3 runs (18 atoms): from 62 s (3 k-points, 1,742 bands, 105 eV screening cutoff) to 2.8 min (10 k-points, 1,620 bands, 100 eV screening cutoff) on 16 vCPUs, summing to 5.9 min.", "G₀W₀@r²SCAN quasiparticle energies with their ground state (18 atoms, 3 k-points, 1,620 bands, 100 eV screening cutoff): 3.7 min on 4 vCPUs (AMD EPYC).", "G₀W₀@r²SCAN quasiparticle energies with their ground state, 2 runs (18 atoms, 3 k-points): 3.4 min (3,303 bands, 165 eV screening cutoff) and 17 min (6,404 bands, 260 eV screening cutoff) on 60 vCPUs (AMD EPYC).", "r²SCAN+rVV10 single point with band energies (18 atoms, 20 k-points, bands at 1 k-point): 25 s on 4 vCPUs (AMD EPYC).", "Together these used 23 vCPU-hours."]}}